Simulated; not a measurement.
{"formula": "SrMg2S3", "space_group": "P-3m1", "property": "refractive index and optical absorption", "method": {"name": "r²SCAN by independent particles, moved to HSE06's gap, without excitons, local fields, phonons or spin–orbit coupling", "program": "dft", "known_error": "In our tests on 54 crystals with direct gaps over 1.2 eV, it missed the refractive index measured below the gap by 3% on average, while Abbe numbers were about a quarter too high, and absorption near the edge was often only half the measured."}, "notes": ["The onsets share the error of HSE06's gap. In our tests on 150 semiconductors to which it gave 1 to 4 eV, HSE06 missed the measured gap by 0.3 eV on average, and was up to about 1 eV too narrow in ionic ones.", "The remaining notes are on the crystal's structure and ground state.", "The gap in r²SCAN is typically 20 to 30% too narrow, by our tests."], "structure": {"cell": {"a": 3.875, "c": 9.542}, "sites": [["Sr", "1a", 0, 0, 0], ["Mg", "2d", "1/3", "2/3", 0.3461], ["S", "1b", 0, 0, 0.5], ["S", "2d", "1/3", "2/3", 0.8029]], "relaxed_in": "r²SCAN", "starting_structure": "a calculated one from the Open Quantum Materials Database"}, "values": {"refractive_index_at_long_wavelengths": 2.21, "electronic_permittivity": 4.9, "refractive_index_at_589_nm": 2.3, "refractive_index_at_589_nm_by_polarisation": {"across c": 2.29, "along c": 2.31}, "birefringence_at_long_wavelengths": 0.016, "birefringence_at_589_nm": 0.022, "abbe_number": 20, "onset_of_direct_absorption_at_1_per_μm_eV": 3.99, "onset_above_band_gap_eV": 0.46, "onset_of_direct_absorption_at_10_per_μm_eV": 4.45, "direct_absorption_at_589_nm_per_μm": 0, "efficiency_of_an_ideal_solar_cell_0.5_μm_thick_by_direct_absorption_percent": 0.0}, "ground_state": {"method": "r²SCAN", "program": "dft", "energy_above_hull_meV_per_atom": 76, "magnetic_order": "none"}, "notes_on_the_results": {"notes": ["Every transition is moved up by 0.36 eV, which makes the least direct gap 3.98 eV, as in HSE06. The band gap in HSE06 is 3.53 eV, and without phonons nothing is absorbed between the two.", "The transition across r²SCAN's least direct gap, at Γ, is allowed: its Kane energy 2|p|²/m is 3.78 eV, as a mean over polarisations (0.00 across c and 11 along c).", "Up to 11 eV, the mean ε₂, smoothed by 0.1 eV, has peaks of 9.4 at 6.7 eV and 8.9 at 7.9 eV."]}, "run_times": {"this_property": ["HSE06 single point with band energies (6 atoms, 50 k-points, bands at 3 k-points): 7 s on 16 vCPUs (AMD EPYC).", "r²SCAN single point with independent-particle optics (6 atoms, 144 k-points, 54 bands, k·p interpolation between the k-points): 25 s on 4 vCPUs (AMD EPYC).", "r²SCAN single point with independent-particle optics (6 atoms, 144 k-points, 1 k-point for the optics, 19 empty bands): 6 s on 4 vCPUs (AMD EPYC).", "Together these used 3.9 vCPU-minutes."]}}